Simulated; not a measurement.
{"formula": "InS", "space_group": "R3m", "property": "Pockels effect", "method": {"name": "r²SCAN perturbation theory for χ⁽²⁾, the Raman tensors, the Born charges and the vibrations at Γ, in a clamped cell at 0 K and at low optical frequency", "program": "The DFT code, with our own scripts for combining those by Veithen, Gonze and Ghosez's formula", "known_error": "In our tests on three crystals whose gaps in r²SCAN are under 1.5 eV, CdSe's r was 0.9 times the measured one, GaAs's 1.4 times, and CuCl's had the wrong sign."}, "notes": ["r is in Voigt's notation, with x along a and z along c. Symmetry gives the entries that aren't listed, and all change sign in the inverted crystal.", "Each largest value is over all polarisations of the light and directions of the field. The field's sense, which isn't given, is the one that makes r positive, and its parts' signs follow that.", "A field E changes the refractive index n by −n³rE/2."], "caution": "The crystal's structure or ground state is in some doubt; see the notes after the results.", "values": {"largest_r_pm_per_V": 20.1, "largest_n3r_pm_per_V": 740, "largest_n3r_over_the_permittivity_along_the_field_pm_per_V": 18.8, "of_the_largest_r": {"light_polarised": "along c", "field": "along c", "electrons_part_pm_per_V": 3.16, "ions_part_pm_per_V": 16.9, "clamped_permittivity_along_the_field": 39.4, "vibrations_that_give_most": [{"frequency_cm-1": 83, "part_pm_per_V": 15.6, "kinetic_energy": "68% on In and 32% on S"}]}, "r_pm_per_V": {"r33": 20.1, "r22": -4.8, "r51": 2.88, "r13": -1.11}, "electrons_parts_pm_per_V": {"r33": 3.16, "r22": 0.7, "r51": 1.37, "r13": 1.55}, "ions_parts_pm_per_V": {"r33": 16.9, "r22": -5.5, "r51": 1.51, "r13": -2.66}, "refractive_indices_for_light_polarised": {"across c": 3.131, "along c": 3.327}}, "structure": {"cell": {"a": 3.824, "c": 22.914}, "sites": [["In", "3a", 0, 0, 0], ["In", "3a", 0, 0, 0.1778], ["S", "3a", 0, 0, 0.3916], ["S", "3a", 0, 0, 0.5964]], "relaxed_in": "r²SCAN", "starting_structure": "a calculated one from the Alexandria database"}, "ground_state": {"method": "r²SCAN", "program": "dft", "energy_above_hull_meV_per_atom": 98, "magnetic_order": "none"}, "notes_on_the_results": {"notes": ["The electrons' response keeps r²SCAN's own gap, which is about 0.9 eV on its k-mesh, though a mesh can miss the band edges. The cell is clamped, as above its acoustic resonances, so the part that a piezoelectric strain adds is left out.", "The product n³r is largest for about the same light and field as r.", "The ratio of n³r to the clamped permittivity along the field is largest for about the same light and field as r.", "The remaining notes are on the crystal's structure and ground state.", "The crystal lies 98 meV per atom above another structure of this formula, one built by analogy with a form of InSe, in space group P6_3/mmc.", "Another structure of this formula, a measured one (COD 1540925) in space group Pnnm, lies 94 meV per atom below the crystal.", "At its size, the gap in r²SCAN is typically 20 to 40% too narrow, by our tests, and can be under half the real one."]}, "run_times": {"this_property": ["r²SCAN DFPT Raman tensors and χ⁽²⁾ with their ground state (4 atoms, 6×6×6 k-mesh, 15×15×15 k-mesh for the density and further k-points of its own for the field's response): 73 s on 16 vCPUs (AMD EPYC).", "r²SCAN DFPT Γ-point phonons, permittivity and Born charges with their ground state (4 atoms, 256 k-points, further k-points of its own for the field's response): 12 s on 16 vCPUs (AMD EPYC).", "Together these used 23 vCPU-minutes."]}}